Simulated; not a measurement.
{"material": "amorphous Ni₅₁Ta₄₉", "nominal_atomic_percent": {"Ni": 51.0, "Ta": 49.0}, "how_its_cells_were_made": "The learned potential PET-MAD-S 1.6 cooled 6 melts of about 100 atoms (starting temperature 2200 to 2400 K) at 17 to 19 K/ps, with its pressure corrected to DFT's, to 45% of their starting temperature, and then to 300 K in a few ps. VASP, in r²SCAN at one k-point, without spin, then relaxed each glass's atoms and volume at 0 K. So fast a quench leaves more disorder than a real glass has, and the composition may really crystallise or unmix.", "cell": "Number 5 of 6. One cell's values scatter about the glass's.", "atoms_in_the_cell": {"Ni": 50, "Ta": 48}, "structure": {"method": "A learned potential's quench, relaxed in r²SCAN by VASP.", "cubic_cell_side_angstrom": 11.172, "positions_angstrom": {"Ni": [[0.49, 0.52, 7.1], [8.88, 4.36, 2.54], [4.35, 5.93, 2.15], [6.42, 1.62, 10.06], [8.49, 11.16, 10.51], [10.06, 7.28, 11.16], [0.79, 0.3, 3.1], [4.66, 10.15, 4.51], [1.19, 4.28, 5.39], [2.14, 1.79, 8.49], [8.63, 6.17, 8.85], [6.64, 3.04, 0.83], [1.65, 10.38, 1.05], [9.8, 1.37, 4.16], [3.21, 5.98, 8.6], [1.41, 8.32, 10.73], [10.96, 2.85, 7.14], [4.6, 4.7, 7.24], [8.15, 2.16, 2.58], [7.28, 3.99, 9.75], [6.71, 7.0, 2.79], [7.92, 9.99, 6.22], [0.93, 6.5, 1.16], [6.94, 8.09, 7.66], [10.05, 3.63, 4.92], [10.67, 8.13, 8.86], [1.9, 4.5, 1.95], [4.44, 8.08, 3.27], [4.83, 7.13, 7.1], [0.85, 9.26, 7.0], [3.19, 8.21, 5.66], [3.15, 0.91, 4.24], [8.51, 1.85, 8.94], [6.03, 10.17, 10.89], [5.29, 8.73, 9.23], [5.59, 5.11, 0.24], [0.35, 1.1, 0.66], [5.45, 3.58, 5.29], [8.65, 3.66, 7.23], [4.75, 1.22, 0.47], [9.31, 6.69, 2.26], [3.59, 9.72, 10.7], [10.49, 4.83, 0.75], [2.59, 1.16, 10.81], [2.82, 8.21, 1.44], [2.8, 5.81, 6.04], [4.98, 9.58, 7.0], [2.33, 1.92, 2.07], [1.22, 6.92, 7.37], [6.25, 9.48, 2.64]], "Ta": [[2.98, 8.39, 8.45], [8.21, 8.88, 1.25], [4.33, 0.41, 8.89], [4.17, 3.37, 9.53], [8.83, 8.58, 3.84], [0.98, 1.83, 5.11], [1.37, 3.44, 10.85], [0.3, 7.58, 5.1], [7.05, 5.56, 6.93], [10.48, 9.8, 10.84], [4.08, 10.48, 1.91], [0.09, 8.56, 2.25], [11.06, 5.43, 3.48], [0.62, 6.13, 9.74], [1.67, 4.2, 7.96], [5.67, 0.69, 5.95], [7.56, 11.11, 4.02], [8.01, 5.79, 0.34], [6.95, 10.86, 8.42], [6.32, 2.63, 7.75], [6.3, 4.47, 2.81], [3.21, 3.81, 3.91], [9.06, 2.51, 0.26], [10.39, 5.41, 6.8], [5.25, 1.76, 3.25], [11.1, 2.85, 2.44], [4.95, 5.97, 4.82], [1.55, 10.52, 9.33], [9.97, 4.1, 9.41], [3.6, 2.48, 6.61], [9.75, 0.01, 2.1], [3.13, 6.05, 11.06], [7.97, 8.41, 9.83], [4.03, 3.43, 1.12], [2.82, 10.82, 6.5], [5.46, 7.82, 0.61], [8.87, 1.2, 6.54], [7.68, 2.9, 4.87], [8.35, 5.89, 4.64], [5.78, 6.2, 9.27], [2.38, 6.69, 3.45], [7.0, 0.51, 1.26], [2.18, 9.6, 3.91], [10.6, 10.34, 5.06], [10.98, 1.45, 9.44], [6.33, 8.31, 5.13], [9.8, 10.36, 8.13], [9.17, 7.88, 6.64]]}}, "density": {"method": "The volume that VASP's r²SCAN gave after the learned potential's quench.", "known_error": "Against 31 measured amorphous metals it was 3% high on average, and its root-mean-square error in a change was 9%.", "g_per_cm3": 13.8}, "resistivity": {"method": "Calculated by the Kubo–Greenwood formula, in r²SCAN without spin, by our plane-wave PAW DFT code, at 500 eV on a shifted 3×3×3 mesh. The formula's delta function is broadened to a half-width of 0.1 eV at 1/e of its height. The conductivity is averaged over the axes. The structure is VASP's relaxed one, with no thermal motion, so the temperature enters only by the Fermi function. Spin–orbit coupling, localisation beyond the cell, and a real sample's impurities, voids and surfaces are left out.", "known_error": "It narrowly missed our bar on 93 measured amorphous metals with under 40% of Mn, Fe and Co. It was about 10% low on average, and the root-mean-square error of the logarithm was 26% (32% among films), against 53% for one constant. By a split made afterwards, the 71 that are based on transition metals give 21% against 28%, with 83% of clearly different pairs in the right order, where our bar is 85%. All ten that measure over 300 µΩ cm came out at 0.4 to 0.7 of that. Only one of the 93 held nitrogen, and none was a boride or phosphide of an early transition metal.", "at_300_k_microohm_cm": 151.0, "at_other_broadenings_microohm_cm": {"0.05 eV": 155.0, "0.2 eV": 146.0, "0.4 eV": 141.0}, "notes_on_the_results": {"cautions": ["Among the checked alloys that were calculated at 100 to 200 µΩ cm, one constant did as well as this method (22%), so a small difference from another such alloy may not be real."]}}, "density_of_states": {"method": "Our sums over the same levels, in r²SCAN without spin, by our plane-wave PAW DFT code, each broadened by exp(−x²/s²) with s = 0.15 eV, and counting both spins.", "known_error": "It wasn't checked against measurements. A measured Sommerfeld coefficient is larger than the bare one, by the electrons' coupling to vibrations and spins.", "at_the_fermi_level_per_ev_and_atom": 0.85}, "run_times": ["r²SCAN ground state and Kubo–Greenwood sums in our DFT code (98 atoms): 311 s on 16 vCPUs (AMD EPYC)."]}